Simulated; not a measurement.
{"formula": "BaNi4As2", "space_group": "R-3m", "property": "optical response and colour of a metal", "method": {"name": "r²SCAN", "program": "dft", "known_error": "In our tests on 21 metals, its reflectance near 633 nm missed the measured one by 4 percentage points in the median, but by 19 to 28 in copper, TiN and AuAl₂, and in an earlier test by 38 in VN."}, "notes": ["The spectrum is that of independent particles, without local fields or spin–orbit coupling. The free electrons' damping isn't calculated, but taken as 0.1 eV. The transitions between bands are smeared by 0.1 eV, and their lifetimes, which would smooth peaks and dips, are left out.", "A reflectance is a flat surface's at normal incidence, and the colour is that of its mirror reflection in daylight. They and ε are means over polarisations. The film is free-standing and has that mean ε, and the sunlight is AM1.5G. The sphere is far smaller than the wavelength, and a value for a range is a mean over photon energy.", "The lowest plasmon is taken as the first energy at which ε₁ rises through zero with an ε₂ under 2, or under 5 if that zero is sharp. The strongest peak of energy loss can lie far higher. Over 8 eV ε₁ often grazes zero, so the plasmon can be many eV wide, and another zero could have counted. Its energy hasn't been tested against measurement."], "structure": {"cell": {"a": 4.005, "c": 24.837}, "sites": [["Ba", "3a", 0, 0, 0], ["Ni", "6c", 0, 0, 0.1462], ["Ni", "6c", 0, 0, 0.4492], ["As", "6c", 0, 0, 0.24]], "relaxed_in": "r²SCAN", "starting_structure": "a calculated one from the Alexandria database"}, "values": {"unscreened_plasma_energy_of_free_electrons_eV": 3.73, "least_unscreened_plasma_energy_over_polarisations_eV": 1.35, "polarisation_of_plasmon_and_onset": "across c", "lowest_plasmon_eV": 13.27, "interband_onset_eV": null, "reflectance_percent": {"450 nm": 42, "550 nm": 45, "633 nm": 55, "650 nm": 56}, "permittivity_at_633_nm": {"ε1": -4.0, "ε2": 12}, "interband_ε2": {"0.5 eV": 51, "0.75 eV": 34, "1 eV": 29, "1.25 eV": 22, "1.5 eV": 19, "2 eV": 11, "3 eV": 7.3, "5 eV": 7.7}, "plasmonic_quality_−ε1/ε2_at_633_nm": 0.35, "colour_CIELAB": {"L*": 74, "a*": 5, "b*": 6, "C*": 8}, "sunlight_absorbed_by_an_opaque_piece_percent": 45, "daylight_through_a_10_nm_film_percent": 40, "width_of_hyperbolic_range_eV": 0.0, "absorption_of_a_small_sphere_in_water_um2_per_um3": {"400 to 700 nm": 25, "700 to 1350 nm": 6.1}, "mean_interband_ε2_from_800_to_2500_nm": 29}, "ground_state": {"method": "r²SCAN", "program": "dft", "energy_above_hull_meV_per_atom": 58, "magnetic_order": "none"}, "notes_on_the_results": {"notes": ["The free electrons' plasma energy is 3.73 eV (4.5 across c and 1.4 along c). The plasmon is given for light polarised across c, where the crystal conducts best. That polarisation's ε₁ first rises through zero at 2.50 eV, but with an ε₂ of 9.2 that is too damped to count as a plasmon. The lowest zero that is sharp, or has little loss, is the plasmon at 13.27 eV.", "Up to 8 eV, the mean ε₂ of the transitions between bands has a local peak of 7.8 at 5.1 eV. For light polarised across c, the ε₂ of the transitions between bands is already over 1 at 0.3 eV, the lowest energy that is looked at, so no onset is given. A clear window, in which it stays under 1 just above the plasmon, is looked for only where the plasmon lies under 5 eV.", "At 633 nm, by axis, ε is −6.1 + 10i across c and 0.05 + 14i along c. Depending on the polarisation, it reflects 58% across c and 48% along c, a contrast of 10 points.", "Between 0.5 and 5 eV, a small sphere of it in water absorbs with its most prominent peak at 3.32 eV, where its cross-section for each volume is 41 μm² per μm³ and ε is −0.22 + 6.0i for the polarisation that absorbs most. The sphere's plasmon needs ε₁ near −3.5 and a small ε₂.", "From 0.3 eV, the lowest energy that is looked at, to 1.86 eV, ε₁ is negative for one polarisation and positive for another, and that is the widest of several such stretches. But to count as hyperbolic it has to be larger in size than ε₂ in both, and no such range is 0.05 eV wide. Within that stretch it comes nearest at 0.68 eV, where ε is −36 + 46i across c and 20 + 28i along c."]}, "run_times": {"this_property": ["r²SCAN single point with independent-particle optics (7 atoms, 578 k-points, 289-point k-mesh for the optics, 118 bands, k·p interpolation between the k-points): 2.1 min on 4 vCPUs (Intel Xeon)."]}}